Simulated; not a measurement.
{"formula": "Mo2MnFe5B2", "space_group": "P4/mbm", "property": "relaxed structure and formation energy", "method": {"name": "r²SCAN", "program": "dft", "known_error": "On magnetic metals in our tests, it missed measured formation enthalpies by 0.08 eV per atom and volumes by 2% on average. Its competing phases and elements may have used any of our builds. Put on one zero, their energies agreed within 0.13 meV per atom in nine of ten, but about one magnetic run in fifty ended in another state."}, "notes": ["A learned potential took the relaxation's first steps, and DFT finished it. No distortion of lower symmetry was looked for, except any that an order of spins or orbitals brings, so the crystal may be unstable against one.", "The hull is built from a list of measured and predicted phases of these elements, in the same method. Most of those were relaxed by a learned potential and then loosely by DFT, which in a few left the potential's cell as it was.", "In our tests the cohesive energies of 22 transition metals missed by 0.4 eV per atom on average, and a compound carries its elements' errors in proportion.", "The states at the Fermi level are averaged over about 0.1 eV.", "A label such as Fe1 counts that element's sites, in the structure's order.", "Our list of phases has no other structure of this formula, so none was compared.", "r²SCAN puts the magnetic metals Cr, Fe and Co too low in energy beside many of their compounds, so one that has been made can seem unstable, most of all where that element is among its competing phases. In our tests, the formation energies of CoSb, Co₂P, Zr₂Co, HfCo₂, FeGe, FeSi and Cr₃Si lay about 0.1 to 0.2 eV per atom above measured ones, but those of Pt's alloys with Cr or Fe (CrPt₃, FePt, FePt₃ and Fe₃Pt) lay about as far below.", "r²SCAN can give a metal moments that are too large, or that the real one lacks, and can choose the wrong order."], "caution": "Some of these results are doubtful; see the notes after them.", "values": {"formation_energy_eV_per_atom": -0.026, "energy_above_hull_meV_per_atom": 224, "cohesive_energy_eV_per_atom": 5.05, "band_gap_eV": 0.0, "states_at_fermi_level_per_eV_per_atom": 0.73, "unenhanced_sommerfeld_coefficient_mJ_per_K2_per_mol_of_atoms": 1.72, "density_g_per_cm3": 8.4, "volume_Å3_per_atom": 10.82, "magnetic_order": "antiferromagnetic", "kind_of_order_is_decided_in_this_method": false, "net_moment_μB_per_formula_unit": 0.0, "dimensions_of_bonding": 3, "is_polar": false, "nearest_neighbours_Å": {"Fe–B": 2.09, "Mo–B": 2.42, "Mn–Fe": 2.44}, "neighbours": {"Mo": "3 B (1 at 2.42 and 2 at 2.57 Å), 10 Fe (2 at 2.60, 4 at 2.66 and 4 at 2.72 Å), 2 Mo at 3.00 Å and 2 Mn at 3.13 Å", "Mn": "8 Fe at 2.44 Å, 2 Mn at 3.00 Å and 4 Mo at 3.13 Å", "Fe1": "4 B at 2.09 Å, 4 Fe at 2.48 Å and 4 Mo at 2.60 Å", "Fe2": "2 B at 2.09 Å (92° apart), 2 Mn at 2.44 Å, 4 Fe (1 at 2.48, 1 at 2.61 and 2 at 2.71 Å) and 4 Mo (2 at 2.66 and 2 at 2.72 Å)", "B": "6 Fe at 2.09 Å and 3 Mo (1 at 2.42 and 2 at 2.57 Å)"}, "lowest_mixture_of_other_formulas": [{"formula": "Mo2MnB2", "space_group": "P4/mbm", "share_of_atoms": 0.5, "formation_energy_eV_per_atom": -0.499, "structure_is_from": "the Materials Project"}, {"formula": "Fe", "share_of_atoms": 0.5}], "energy_above_that_mixture_meV_per_atom": 224}, "structure": {"cell": {"a": 8.487, "c": 3.005}, "sites": [["Mo", "4g", 0.177, 0.677, 0], ["Mn", "2a", 0, 0, 0], ["Fe", "2c", 0, 0.5, 0.5], ["Fe", "8j", 0.067, 0.2158, 0.5], ["B", "4g", 0.3789, 0.8789, 0]], "relaxed_in": "r²SCAN", "before_relaxation": {"source": "a calculated one from the Alexandria database", "space_group": "P4/mbm", "cell": {"a": 8.594, "c": 2.856}, "sites": [["Mo", "4g", 0.1782, 0.6782, 0], ["Mn", "2a", 0, 0, 0], ["Fe", "2c", 0, 0.5, 0.5], ["Fe", "8j", 0.0669, 0.217, 0.5], ["B", "4g", 0.3779, 0.8779, 0]]}}, "notes_on_the_results": {"notes": ["The formation energy is relative to bcc Mo, antiferromagnetic δ-Mn (lower in r²SCAN than its usual form), ferromagnetic bcc Fe and α-rhombohedral B.", "The magnetic order is undecided, since the lowest states are too close to rank with confidence.", "A non-collinear magnetic order, of which none was calculated, is likely to be lower.", "In its magnetic order, a distortion shifts atoms by up to 0.03 Å, which is averaged out in the structure that is given."]}, "run_times": {"relaxation_and_ground_state": ["The learned potential PET-OMat, first guess at the structure, which DFT may not use (20 atoms): 13 s on 4 vCPUs (Intel Xeon).", "r²SCAN single point (20 atoms, 40 k-points, spin-polarised): 3.8 min on 16 vCPUs (Intel Xeon).", "r²SCAN relaxation, 9 runs (spin-polarised): from 26 s (20 atoms, 192 k-points, 4 steps) to 2.2 min (40 atoms, 96 k-points, 6 steps) on 16 vCPUs (Intel Xeon), summing to 12 min.", "r²SCAN single point, 9 runs (20 atoms, light settings): from 26 s (144 k-points) to 51 s (126 k-points, spin-polarised) on 4 vCPUs (Intel Xeon), summing to 6.6 min.", "r²SCAN single point, 70 runs (spin-polarised): from 11 s (20 atoms, 144 k-points, light settings) to 3.1 min (20 atoms, 512 k-points) on 16 vCPUs (Intel Xeon), summing to 39 min.", "r²SCAN single point with band energies (40 atoms, 256 k-points, bands at 128 k-points, spin-polarised): 6.9 min on 16 vCPUs (Intel Xeon).", "Together these used 17 vCPU-hours."]}}